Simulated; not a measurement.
{"title": "Mg (adatom) + Ga (top layer) → Mg (top layer) + Ga (adatom), on GaP(110), with its path", "sort": "an adatom's exchange into the top layer", "process": "epitaxy on GaP from the vapour, or its doping, pretreatment or contamination", "equation": "Mg (adatom) + Ga (top layer) → Mg (top layer) + Ga (adatom)", "surface": "GaP(110): unreconstructed, and the face of cleavage rather than the usual one of growth. It is clean. Before the step it holds one adatom, in the lowest place that was found outside the top layer. The displaced atom ends wherever the lowest path that was found leaves it, which needn't be its own lowest place.", "series": [{"series": "an adatom's exchange into the top layer, as the dopant changes (its sublattice: cation sites; crystal: GaP; face: (110); cover: none)", "what_changes": "the dopant", "here": "Mg"}, {"series": "an adatom's exchange into the top layer, as the crystal changes (dopant: Mg; its sublattice: cation sites; face: (110); cover: none)", "what_changes": "the crystal", "here": "GaP"}], "method": {"slab": "The slab has 5 atomic layers, and was built at the bulk's r²SCAN+rVV10 lattice constants. Its lowest layer is held, as is the underside's ending of H. The top's reconstruction and cover were chosen, and weren't tested against others. For this record DFT relaxed all but the 24 held atoms of the slab's 73 (Ga₃₀MgP₃₀H₁₂), in a periodic cell of 11.53 by 10.87 Å at 90° (1.25 nm²) that is 22.5 Å high.", "dft": "Plane-wave PAW DFT in our DFT code, with a cutoff of 510 eV (around which the plane waves fade out), a 2×2 mesh of k-points shifted from Γ by 0.5 and 0.5 of a step, Gaussian smearing of 0.02 eV and a dipole correction. Structures were converged on r²SCAN+rVV10's own forces, to 0.03 eV/Å unless a doubt says otherwise, by our optimiser, in which a learned potential only chooses the next point. Each energy is then a single point with a search for lower electronic states, magnetic ones included. The values in HSE06-D3(BJ), rev-vdW-DF2, RPBE and ωB97M-V are such single points on r²SCAN+rVV10's structures, and not those methods' own minima or saddles. RPBE has no dispersion term, so can put a state that dispersion binds, as it does a large adsorbed molecule, far too high.", "search": "Paths were searched with the potential PET-MAD (PET-MAD-S 1.6, learned from r²SCAN without spin), with D3(BJ) added. It relaxed 30 chains of images to 6 given ends, and found 29 paths, repeats included. DFT's path ran on past the finished exchange, to an end that was little or no lower, and that tail is left out. 7 of the lowest paths were then tried in DFT. The record gives one that runs downhill from the gas if there is one, and otherwise the lowest, preferring those without side reactions. Each saddle has a negative curvature in DFT, and was followed down on both sides. A lower path, or another reaction altogether, may exist.", "zero_point_terms": "They are harmonic, from the vibrations of 7 atoms at and around the reacting bonds, with all the others held. Each is for r²SCAN+rVV10's own states, and needn't suit a method whose value is between others.", "warnings": "The optimiser's points go through the program's interface for dynamics, which can warn of a trajectory's energy whenever the search jumps to an unrelated structure. A real change of electronic state at a given structure shows against its single point, and is then listed as a doubt."}, "known_errors": ["This sort of step hasn't been checked against measurements. Where 17 of our saddles' energies from the gas were set against experiments, mostly for small molecules on silicon and metals, r²SCAN+rVV10 was off by 0.38 eV on average (70% of their mean size), and too low in 16. On the same structures the error was 0.30 eV (55%) in rev-vdW-DF2, 0.28 eV (51%) in RPBE.", "In 94 random steps of this kind, a second search with two to four times the tries found a path more than 0.1 eV lower, or one with no barrier, in 6, where barriers averaged 1.0 eV. Six slower ones hadn't ended, and neither search can find a mechanism that wasn't among its routes.", "On our structures, mostly of non-metals, VASP's single points repeated 133 of r²SCAN+rVV10's barriers to 0.008 eV on average (1% of their mean size), and 159 reaction energies to 0.012 eV (1%). A finer k-mesh moved such values by under 0.01 eV on average (under 1%), and by 0.17 eV at most.", "Energies are electronic ones, extrapolated to no smearing, with no zero-point, thermal or entropy terms and no spin–orbit coupling. They hold for this slab and coverage, and the slab's size wasn't varied for this case."], "reacting_bonds": {"site_and_mechanism": "the Mg adatom takes a top Ga atom's place, and pushes it out onto the surface"}, "outcome": "One saddle was found on the path.", "values": [{"quantity": "barrier", "definition": "The energy of the saddle less that of the surface before the step.", "eV": {"r²SCAN+rVV10": 1.25, "HSE06-D3(BJ)": 1.31, "rev-vdW-DF2": 1.07, "RPBE": 0.99, "ωB97M-V": 1.24}, "agreement": "The slab's 4 methods with dispersion span 0.24 eV, or 19% of r²SCAN+rVV10's value.", "zero_point_term_to_add_eV": {"r²SCAN+rVV10": -0.02}}, {"quantity": "reverse barrier", "definition": "The energy of the saddle less that of the path's end.", "eV": {"r²SCAN+rVV10": 1.17, "HSE06-D3(BJ)": 1.26, "rev-vdW-DF2": 1.09, "RPBE": 1.01, "ωB97M-V": 1.16}, "agreement": "The slab's 4 methods with dispersion span 0.17 eV, or 15% of r²SCAN+rVV10's value.", "zero_point_term_to_add_eV": {"r²SCAN+rVV10": -0.01}}, {"quantity": "reaction energy", "definition": "The energy of the path's end less that of the surface before the step. It's negative where the step releases energy. The product is the minimum in which this path ends, and may not be the lowest.", "eV": {"r²SCAN+rVV10": 0.08, "HSE06-D3(BJ)": 0.05, "rev-vdW-DF2": -0.01, "RPBE": -0.02, "ωB97M-V": 0.08}, "agreement": "The slab's 4 methods with dispersion lie on both sides of zero, and span 0.09 eV.", "zero_point_term_to_add_eV": {"r²SCAN+rVV10": -0.01}}, {"quantity": "reaction energy to the lowest product found", "definition": "The same equation's energy, to the lowest product of a separate search over sites and conformers, which a learned potential proposed and DFT relaxed. No path to that product was calculated. This case's series take this value. In it Ga11 is bonded to P8, Ga4 and P7; Mg73 is bonded to P9, P23 and P8.", "eV": {"r²SCAN+rVV10": -0.37, "HSE06-D3(BJ)": -0.39, "rev-vdW-DF2": -0.36, "RPBE": -0.36, "ωB97M-V": -0.4}, "agreement": "The slab's 4 methods with dispersion agree on the sign, and span 0.04 eV, or 11% of r²SCAN+rVV10's value. RPBE, without dispersion, has the same sign as r²SCAN+rVV10."}], "rate_constants": {"about": "log₁₀ of rates in s⁻¹ over one saddle at one site, by harmonic transition-state theory. Each takes its method's energies, and r²SCAN+rVV10's quantum vibrations of the atoms that the zero-point terms cover, with those under 50 cm⁻¹ raised to that. The spread is that of the methods with dispersion. It isn't the whole error, since tunnelling, other paths, anharmonic motion and the other atoms' entropy are left out. None is given where a barrier is too low for the theory, or from a molecule that the method binds by under 3kT. They haven't been checked against measurements, and aren't rates of growth or etching.", "tables": [{"of": "From the surface before the step over the saddle.", "rates": [{"celsius": 400, "log10_per_second": {"r²SCAN+rVV10": 4.0, "HSE06-D3(BJ)": 3.6, "rev-vdW-DF2": 5.4, "RPBE": 6.0, "ωB97M-V": 4.1}, "spread_in_decades": 1.8}, {"celsius": 550, "log10_per_second": {"r²SCAN+rVV10": 5.7, "HSE06-D3(BJ)": 5.4, "rev-vdW-DF2": 6.8, "RPBE": 7.4, "ωB97M-V": 5.8}, "spread_in_decades": 1.4}, {"celsius": 700, "log10_per_second": {"r²SCAN+rVV10": 6.9, "HSE06-D3(BJ)": 6.6, "rev-vdW-DF2": 7.8, "RPBE": 8.3, "ωB97M-V": 7.0}, "spread_in_decades": 1.2}]}, {"of": "Backwards from the path's end over the saddle.", "rates": [{"celsius": 400, "log10_per_second": {"r²SCAN+rVV10": 4.0, "HSE06-D3(BJ)": 3.3, "rev-vdW-DF2": 4.6, "RPBE": 5.2, "ωB97M-V": 4.0}, "spread_in_decades": 1.3}, {"celsius": 550, "log10_per_second": {"r²SCAN+rVV10": 5.6, "HSE06-D3(BJ)": 5.1, "rev-vdW-DF2": 6.1, "RPBE": 6.6, "ωB97M-V": 5.6}, "spread_in_decades": 1.0}, {"celsius": 700, "log10_per_second": {"r²SCAN+rVV10": 6.7, "HSE06-D3(BJ)": 6.2, "rev-vdW-DF2": 7.1, "RPBE": 7.5, "ωB97M-V": 6.7}, "spread_in_decades": 0.9}]}]}, "states": {"about": "All of these are r²SCAN+rVV10's, unless a key names another method. An atom's number is its place in the cell, and a bonded neighbour is any atom within about 1.3 times the sum of the covalent radii, which at a saddle can be a mere contact. Energies count from the surface before the step, with any arriving gas far away. An imaginary wavenumber is from DFT's curvature along a direction that the optimiser's model gave, so its size is a lower limit. A slab's gap and edges are those of the whole thin slab at its k-points, surface states and underside included, so they aren't the material's own. Those points omit Γ, so they can overstate even the slab's gap, and serve only to compare states. The dipole is the whole cell's, and is positive where its positive end is on top.", "in_order": [{"state": "the surface before the step", "is": "a minimum", "energy_eV": 0.0, "bonded_neighbours_Å": {"Mg73": "Ga11 2.58, Ga5 3.28, P2 2.66, P3 2.67", "Ga11": "P9 2.39, P8 2.39, P23 2.47, Mg73 2.58"}, "bader_charges_e": {"Mg73": 1.4, "Ga11": 0.11}, "gap_eV": {"r²SCAN+rVV10": 1.27, "HSE06-D3(BJ)": 1.67}, "band_edges_from_the_vacuum_eV": {"r²SCAN+rVV10": {"highest_filled": -4.79, "lowest_empty": -3.51}, "HSE06-D3(BJ)": {"highest_filled": -4.96, "lowest_empty": -3.29}}, "dipole_e_Å": 0.05}, {"state": "the path's start", "is": "a minimum", "energy_eV": 0.0}, {"state": "the saddle", "is": "a saddle", "energy_eV": 1.25, "imaginary_wavenumber_per_cm": 52, "bonded_neighbours_Å": {"Mg73": "P23 2.43, P8 2.56, P2 2.89, Ga11 2.79", "Ga11": "P9 2.35, P8 2.74, Mg73 2.79"}, "bader_charges_e": {"Mg73": 1.6, "Ga11": 0.26}, "gap_eV": {"r²SCAN+rVV10": 1.43, "HSE06-D3(BJ)": 1.85}, "dipole_e_Å": -0.05, "other_bonds_since_the_reactants": "P8–Mg73 and P23–Mg73 formed, and P3–Mg73, Ga5–Mg73 and Ga11–P23 parted"}, {"state": "the path's end", "is": "a minimum", "energy_eV": 0.08, "bonded_neighbours_Å": {"Mg73": "P23 2.41, P8 2.47, P9 2.47, Ga11 3.26", "Ga11": "P9 2.59, P8 2.63, Ga5 2.70, Mg73 3.26"}, "bader_charges_e": {"Mg73": 1.59, "Ga11": 0.52}, "gap_eV": {"r²SCAN+rVV10": 1.6, "HSE06-D3(BJ)": 2.03}, "dipole_e_Å": 0.02, "other_bonds_since_the_reactants": "Ga5–Ga11, P8–Mg73, P9–Mg73 and P23–Mg73 formed, and P2–Mg73, P3–Mg73, Ga5–Mg73, Ga11–P23 and Ga11–Mg73 parted"}]}, "structures": {"about": "Positions in Å of the reacting groups and the atoms that hold them, with the vacuum along +z. The slab is periodic in its plane, so two bonded atoms may be printed a cell apart. The minima and saddles are r²SCAN+rVV10's.", "the path's start": "P2 3.91 12.09 15.07; P3 7.62 12.09 15.07; Ga5 5.77 13.31 14.45; P8 3.87 6.58 15.20; P9 7.67 6.58 15.20; Ga11 5.77 8.03 15.16; P23 5.77 9.35 13.07; Mg73 5.76 10.45 16.05", "the saddle": "P2 3.90 11.85 15.03; P3 7.73 11.96 15.16; Ga5 5.82 13.09 14.55; P8 3.82 6.67 15.25; P9 7.60 6.71 15.02; Ga11 6.06 7.28 16.71; P23 5.78 9.49 12.97; Mg73 4.67 9.07 15.09", "the path's end": "P2 3.85 12.05 15.17; P3 7.69 12.05 15.17; Ga5 5.77 13.28 14.71; P8 3.82 6.44 15.19; P9 7.71 6.47 15.17; Ga11 5.80 4.85 15.85; P23 5.77 9.55 13.00; Mg73 5.75 7.93 14.79"}, "run_times": ["relaxations with the learned potential PET-MAD and D3(BJ), 6 runs (73 atoms): 25 to 50 s each on 8 vCPUs (AMD EPYC, Intel Xeon).", "r²SCAN+rVV10 relaxation in our DFT code, with the learned potential PET-MAD choosing the steps, 4 runs (73 atoms): 65 to 114 s each on 16 vCPUs (AMD EPYC, Intel Xeon).", "r²SCAN+rVV10 single point in our DFT code, with a search for lower electronic states, 12 runs (73 atoms): 67 to 263 s each on 16 vCPUs (AMD EPYC, AMD EPYC 9755, Intel Xeon).", "search for the step's paths with the learned potential PET-MAD and D3(BJ), 2 runs (73 atoms): 3,566 to 4,370 s each on 16 vCPUs (AMD EPYC).", "r²SCAN+rVV10 search for saddles and their ends in our DFT code, with the learned potential PET-MAD choosing the steps, 2 runs (73 atoms): 2,017 to 6,043 s each on 16 vCPUs (Intel Xeon).", "rev-vdW-DF2 single point in our DFT code, with a search for lower electronic states, 2 runs (73 atoms): 53 to 104 s each on 16 vCPUs (AMD EPYC, AMD EPYC 9755).", "RPBE single point in our DFT code, with a search for lower electronic states, 2 runs (73 atoms): 34 to 61 s each on 16 vCPUs (AMD EPYC 9R45, Intel Xeon).", "HSE06-D3(BJ) single point in our DFT code, with a search for lower electronic states, 2 runs (73 atoms): 297 to 400 s each on 16 vCPUs (AMD EPYC).", "ωB97M-V single point in our DFT code, with a search for lower electronic states, 2 runs (73 atoms): 1,162 to 1,850 s each on 16 vCPUs (AMD EPYC, Intel Xeon).", "rev-vdW-DF2 single points on 2 structures in our DFT code, with a search for lower electronic states (73 atoms): 204 s on 16 vCPUs (Intel Xeon).", "RPBE single points on 2 structures in our DFT code, with a search for lower electronic states (73 atoms): 103 s on 16 vCPUs (AMD EPYC).", "HSE06-D3(BJ) single points on 2 structures in our DFT code, with a search for lower electronic states (73 atoms): 39 s on one H100.", "ωB97M-V single points on 2 structures in our DFT code, with a search for lower electronic states (73 atoms): 77 s on one H100.", "r²SCAN+rVV10 force constants by finite differences in our DFT code, 6 runs (73 atoms): 550 to 947 s each on 16 vCPUs (AMD EPYC 9755, Intel Xeon).", "rev-vdW-DF2 single points on 3 structures in our DFT code, with a search for lower electronic states (73 atoms): 175 s on 16 vCPUs (Intel Xeon).", "RPBE single points on 3 structures in our DFT code, with a search for lower electronic states (73 atoms): 209 s on 16 vCPUs (AMD EPYC).", "HSE06-D3(BJ) single points on 3 structures in our DFT code, with a search for lower electronic states (73 atoms): 54 s on one H100."]}